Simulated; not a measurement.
{"formula": "Tl2TeI6", "space_group": "P2_1/c", "property": "spin–orbit splittings at the band edges", "method": {"name": "r²SCAN with spin–orbit coupling", "program": "dft", "known_error": "In our tests on 11 semiconductors with no atom heavier than tellurium, r²SCAN's split-off energies were typically 5% under the measured ones (in Carrier and Wei, arXiv:cond-mat/0403409), while its gaps are usually too narrow, and its spin splittings have had only one test against measurement (Sakano et al., arXiv:1205.3005)."}, "notes": ["The bands, and so the gap, were made self-consistent with spin–orbit coupling, with no atom moved.", "The crystal has an inversion, which with time reversal keeps every level twofold, so no band's spins are split.", "Coordinates of k are in the reciprocal axes of the conventional cell.", "The remaining notes are on the crystal's structure and ground state.", "Without spin–orbit coupling, the gap in r²SCAN+rVV10 of a halide of Tl or Pb is typically about 10% too narrow.", "With spin–orbit coupling a gap in r²SCAN+rVV10 is usually too narrow, so it needn't be nearer the real one than the gap without."], "caution": "The crystal's structure or ground state is in some doubt; see the notes after the results.", "values": {"r²SCAN_gap_without_the_coupling_eV": 1.69, "r²SCAN_gap_with_the_coupling_eV": 1.49, "valence_top_at": "near k = (0.06, 0.17, −0.25)", "conduction_bottom_at": "zone-boundary point k = (0.5, 0, 0)", "valence_spin_splitting_meV": 0, "valence_spin_splitting_coefficient_α_eV_Å": 0, "conduction_spin_splitting_meV": 0, "conduction_spin_splitting_coefficient_α_eV_Å": 0}, "measured": ["Measured: optical gap 1.47 eV (optical)."], "structure": {"cell": {"a": 7.682, "b": 8.34, "c": 13.541, "beta": 123.75}, "sites": [["Tl", "4e", 0.2903, 0.096, 0.753], ["Te", "2a", 0, 0, 0], ["I", "4e", 0.1619, 0.0061, 0.2553], ["I", "4e", 0.2266, 0.6947, 0.0394], ["I", "4e", 0.3616, 0.1917, 0.0443]], "relaxed_in": "r²SCAN+rVV10", "starting_structure": "a measured one from the Crystallography Open Database"}, "ground_state": {"method": "r²SCAN+rVV10", "program": "dft", "energy_above_hull_meV_per_atom": 0, "magnetic_order": "none"}, "notes_on_the_results": {"notes": ["Without the coupling, neither edge is a threefold level that lies clear of the other bands, so no split-off energy is given.", "The remaining notes are on the crystal's structure and ground state.", "Only estimates put some other structures of this formula higher, so one may still be lower. They rest partly on a stored DFT result in the DFT code's r²SCAN+rVV10, and partly on a structure that a learned potential relaxed, and DFT didn't.", "The ground state's band edges weren't searched for again with spin–orbit coupling, so its gap with that may be too wide."]}, "run_times": {"this_property": ["r²SCAN single point (18 atoms, 18 k-points): 16 s on 4 vCPUs (AMD EPYC).", "r²SCAN single point (18 atoms, 60 k-points): 14 s on 16 vCPUs (Intel Xeon).", "r²SCAN single point with band energies, 3 runs (18 atoms, 18 k-points): from 14 s (bands at 17 k-points) to 21 s (bands at 64 k-points) on 16 vCPUs, summing to 52 s.", "r²SCAN+SOC single point with band energies (18 atoms, 18 k-points, with a search for the band edges over many further k-points): 32 s on 16 vCPUs (Intel Xeon).", "Together these used 27 vCPU-minutes."]}}